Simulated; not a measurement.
{"formula": "V4ZnC2P", "space_group": "P-6m2", "property": "relaxed structure and formation energy", "method": {"name": "r²SCAN", "program": "dft", "known_error": "On alloys and other crystals with few anions or none in our tests, it missed measured formation enthalpies by 0.05 eV per atom and volumes by 1.5% on average. Its competing phases and elements may have used any of our builds. Put on one zero, their energies agreed within 0.13 meV per atom in nine of ten, but about one magnetic run in fifty ended in another state."}, "notes": ["A learned potential took the relaxation's first steps, and DFT finished it. No distortion of lower symmetry was looked for, except any that an order of spins or orbitals brings, so the crystal may be unstable against one.", "The hull is built from a list of measured and predicted phases of these elements, in the same method. Most of those were relaxed by a learned potential and then loosely by DFT, which in a few left the potential's cell as it was.", "In our tests the cohesive energies of 22 transition metals missed by 0.4 eV per atom on average, and a compound carries its elements' errors in proportion.", "The states at the Fermi level are averaged over about 0.1 eV.", "A label such as V1 counts that element's sites, in the structure's order.", "Our list of phases has no other structure of this formula, so none was compared."], "structure": {"cell": {"a": 2.996, "c": 11.803}, "sites": [["V", "2g", 0, 0, 0.3611], ["V", "2h", "1/3", "2/3", 0.1793], ["Zn", "1a", 0, 0, 0], ["C", "2i", "2/3", "1/3", 0.2638], ["P", "1d", "1/3", "2/3", 0.5]], "relaxed_in": "r²SCAN", "before_relaxation": {"source": "a calculated one from the Open Quantum Materials Database", "space_group": "P-6m2", "cell": {"a": 2.996, "c": 11.884}, "sites": [["V", "2g", 0, 0, 0.36], ["V", "2h", "1/3", "2/3", 0.179], ["Zn", "1a", 0, 0, 0], ["C", "2i", "2/3", "1/3", 0.2638], ["P", "1d", "1/3", "2/3", 0.5]]}}, "values": {"formation_energy_eV_per_atom": -0.608, "energy_above_hull_meV_per_atom": 59, "cohesive_energy_eV_per_atom": 5.45, "band_gap_eV": 0.0, "states_at_fermi_level_per_eV_per_atom": 0.4, "unenhanced_sommerfeld_coefficient_mJ_per_K2_per_mol_of_atoms": 0.94, "density_g_per_cm3": 5.87, "volume_Å3_per_atom": 11.47, "magnetic_order": "none", "dimensions_of_bonding": 3, "is_polar": false, "nearest_neighbours_Å": {"V–C": 2.0, "V–P": 2.38, "V–Zn": 2.73}, "neighbours": {"V1": "3 C at 2.08 Å, 3 P at 2.38 Å and 10 V (3 at 2.76, 6 at 3.00 and 1 at 3.28 Å) [VC₃P₃ octahedron, angles 78 to 94°]", "V2": "3 C at 2.00 Å, 3 Zn at 2.73 Å and 9 V (3 at 2.76 and 6 at 3.00 Å)", "Zn": "6 V at 2.73 Å and 6 Zn at 3.00 Å [anticuboctahedron]", "C": "6 V (3 at 2.00 and 3 at 2.08 Å)", "P": "6 V at 2.38 Å"}, "lowest_mixture_of_other_formulas": [{"formula": "V6C5", "space_group": "P3_112", "share_of_atoms": 0.458, "formation_energy_eV_per_atom": -0.662, "structure_is_from": "the Materials Project"}, {"formula": "V18C2P9", "space_group": "Pmma", "share_of_atoms": 0.242, "formation_energy_eV_per_atom": -0.889, "structure_is_from": "the Materials Project"}, {"formula": "V4CP2", "space_group": "P-62m", "share_of_atoms": 0.175, "formation_energy_eV_per_atom": -0.853, "structure_is_from": "the Materials Project"}, {"formula": "Zn", "share_of_atoms": 0.125}], "energy_above_that_mixture_meV_per_atom": 59}, "notes_on_the_results": {"notes": ["Through its 3 C and 3 P, V1 shares a face with 1 V, edges with 9 V, and corners with 9 V (V–C/P–V 137 to 176°). Through its 3 C, V2 shares edges with 3 V, and corners with 9 V (V–C–V 97 to 176°). That count leaves out Zn.", "The formation energy is relative to bcc V, hcp Zn, graphite and black P (measured enthalpies usually start from red P or else from white P, which lies higher).", "No lower state came from starting with parallel or opposed spins."]}, "run_times": {"relaxation_and_ground_state": ["The learned potential PET-OMat, first guess at the structure, which DFT may not use (8 atoms): 6 s on 4 vCPUs (AMD EPYC).", "r²SCAN single point, 12 runs: from 11 s (8 atoms, 432 k-points, light settings) to 30 s (8 atoms, 432 k-points, spin-polarised, light settings) on 4 vCPUs (Intel Xeon), summing to 4.0 min.", "r²SCAN single point, 4 runs (16 atoms, spin-polarised, light settings): from 13 s (216 k-points) to 28 s (288 k-points) on 16 vCPUs (Intel Xeon), summing to 78 s.", "r²SCAN relaxation (8 atoms, 588 k-points, 6 steps): 28 s on 4 vCPUs (Intel Xeon).", "r²SCAN single point with band energies (8 atoms, 676 k-points, bands at 216 k-points): 34 s on 4 vCPUs (Intel Xeon).", "Together these used 41 vCPU-minutes."]}}